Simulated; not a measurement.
{"formula": "Y2OS2", "space_group": "P2_1/c", "property": "electronic permittivity and Born charges", "method": {"name": "HSE06 perturbation theory, with the ions held, on the structure from r²SCAN", "program": "dft", "known_error": "In our tests of HSE06 on 19 crystals without moments, the electronic permittivity was typically 2% from the measured one, and at worst 35% too low."}, "notes": ["Those differ slightly, which adds to the error of any difference between the runs, and can by itself fail a check.", "The indices and the reflectance, at normal incidence, hold well below the gap and above the vibrations, and the polarisability is by Clausius and Mossotti's relation. A single permittivity is a mean over directions, and the single index and the reflectance follow from the mean electronic permittivity. The principal indices are listed lowest first, and the birefringence is their spread.", "Tensors have x along a and y in the plane of a and b, and a Born tensor is that of the atom at its site's listed position, with a row for each direction of the field. An element's sites are numbered in the structure's order.", "The structure's stability wasn't tested in HSE06.", "The remaining notes are on the crystal's structure and ground state.", "The gap in r²SCAN is typically 20 to 30% too narrow, by our tests."], "caution": "Some of these results are doubtful; see the notes after them.", "structure": {"cell": {"a": 8.282, "b": 6.89, "c": 6.866, "beta": 99.48}, "sites": [["Y", "4e", 0.0757, 0.1444, 0.3217], ["Y", "4e", 0.3612, 0.5541, 0.2497], ["O", "4e", 0.1166, 0.0872, 0.6494], ["S", "4e", 0.1801, 0.6335, 0.5758], ["S", "4e", 0.4241, 0.2234, 0.4694]], "relaxed_in": "r²SCAN", "starting_structure": "a measured one from the Crystallography Open Database"}, "values": {"electronic_permittivity": 5.45, "refractive_index": 2.33, "principal_refractive_indices": [2.289, 2.35, 2.364], "birefringence": 0.075, "reflectance_below_the_gap": 0.16, "electronic_polarisability_Å3_per_formula_unit": 13.8, "electronic_permittivity_tensor": [[5.42, 0, -0.17], [0, 5.52, 0], [-0.17, 0, 5.41]], "born_charges_e": [{"site": "Y1", "mean": 3.92, "tensor": [[3.96, 0.14, -0.21], [0.1, 3.85, -0.01], [-0.1, 0.01, 3.96]]}, {"site": "Y2", "mean": 3.79, "tensor": [[3.73, -0.06, -0.09], [0.11, 4.02, -0.02], [-0.12, -0.09, 3.61]]}, {"site": "O", "mean": -2.85, "tensor": [[-2.92, 0.18, 0.05], [0.19, -2.88, 0.11], [-0.04, 0.1, -2.76]]}, {"site": "S1", "mean": -2.46, "tensor": [[-2.51, -0.18, 0.35], [-0.18, -2.39, -0.18], [0.27, -0.16, -2.49]]}, {"site": "S2", "mean": -2.4, "tensor": [[-2.26, -0.21, -0.09], [-0.11, -2.61, 0.17], [-0.01, 0.33, -2.32]]}]}, "ground_state": {"method": "r²SCAN", "program": "dft", "energy_above_hull_meV_per_atom": 11, "magnetic_order": "none"}, "notes_on_the_results": {"notes": ["The field's k-mesh was a little too coarse. So HSE06's response is corrected by two thirds of the change that r²SCAN shows from that mesh to a converged one, since HSE06's electronic permittivity changed by about that share in our tests. Uncorrected, the mean electronic permittivity is 5.30."]}, "run_times": {"this_property": ["HSE06 single point (20 atoms, 8 k-points): 20 s on 16 vCPUs (AMD EPYC).", "HSE06 DFPT permittivity and Born charges with their ground state (20 atoms, 8 k-points): 10 min on 16 vCPUs (AMD EPYC).", "r²SCAN DFPT permittivity and Born charges with their ground state (20 atoms, 8 k-points): 56 s on 16 vCPUs (AMD EPYC).", "r²SCAN DFPT permittivity and Born charges with their ground state (20 atoms, 24 k-points, further k-points of its own for the field's response): 24 s on 16 vCPUs (AMD EPYC).", "Together these used 3.2 vCPU-hours."]}}